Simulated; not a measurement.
{"material": "amorphous Be₀.₈Ti₀.₂O₁.₀₃N₀.₁₁ on GaN", "family": "amorphous insulators on GaN and silicon carbide", "design": {"channel": "GaN", "host": "Be", "guest": "Ti", "share": 0.2, "nitrogen": 0.1}, "what": "one periodic stack of amorphous Be₀.₈Ti₀.₂O₁.₀₃N₀.₁₁ and GaN(0001), with two interfaces", "formula": "Be52Ga120Ti13H18N128O75", "method": "Quenched from the melt with the learned potential PET-MAD, and partly relaxed in r²SCAN with the channel's inner planes held. The barriers use this stack's line-up, HSE06 edges for the channel, and dielectric-dependent PBE0 edges for the vibrating glass. The channel is two mirrored halves, whose backs are capped with hydrogen and face each other across a gap.", "check_against_measurements": {"summary": "Barriers for holes were compared with 18 photoemission values from three groups, mostly of simple oxides on GaN. A change of insulator within one group's values was 0.63 eV off, against 1.03 eV for predicting no change, but among the metal oxides alone it was hardly better than predicting no change. Barriers for electrons failed the same check (1.6 eV off, no better than no change), and oxynitrides, the interface's own dipole and the other properties are unchecked.", "properties": {"barrier for holes": {"bar": "missed, with an error in a change of 0.63 eV, where 0.5 was allowed and predicting no change gives 1.03", "least_change_taken_as_resolved": "0.65 eV"}}, "failed": {"barrier for electrons": "an error in a change of 1.63 eV, against a bar of 0.50 and 1.60 for predicting no change"}}, "known_limit": "Against 12 measured cases on GaN and SiC, ten of this method's conduction edges were within about 0.8 eV, as often high as low. MgO's was about 3 eV too low, and that of an oxide of Al and Ti 1.5 eV too high. So a change in the barrier for electrons between insulators was no better than predicting none.", "caveats": ["By our own rule, a cell is partly crystallised if its cations' strongest Bragg peak is over half a perfect crystal's. Glassy ones have 0.15 to 0.4 of it, and some lie between.", "The hybrid's gaps of these glasses can miss those of real films by about 2 eV either way. Silica's is 9.9 eV against a measured 8.9 (Afanas'ev and Stesmans, 2000), and MgO's barriers on GaN are 2.3 eV for holes and 0.1 for electrons, against a measured 1.2 and 2.8 (Supardan and colleagues, 2019)."], "quench_ps": 13.8, "partly_crystallised": false, "strongest_bragg_peak_of_the_cations": 0.246, "barriers_ev": {"electrons": 1.367, "holes": 1.071}, "r2scan_gap_at_one_k_point_ev": 1.992, "largest_force_left_ev_angstrom": 0.05, "structure_from_learned_potential": {"lattice_angstrom": [[9.567, 5.524, 0.0], [-9.567, 5.524, 0.0], [0.0, 0.0, 44.157]], "sites_fractional": [["Ga", 0.0041, 0.5048, 0.6334], ["Ga", 0.1718, 0.8354, 0.636], ["Ga", 0.0053, 0.0034, 0.6305], ["Ga", 0.1688, 0.34, 0.6331], ["Ga", 0.3393, 0.669, 0.6343], ["Ga", 0.3375, 0.1649, 0.6359], ["Ga", 0.4998, 0.501, 0.6358], ["Ga", 0.6758, 0.8486, 0.6375], ["Ga", 0.4959, 0.9952, 0.6343], ["Ga", 0.6644, 0.3364, 0.6375], ["Ga", 0.8408, 0.6714, 0.6386], ["Ga", 0.839, 0.1747, 0.6304], ["N", 0.1729, 0.6703, 0.6206], ["N", 0.3328, 0.9996, 0.6196], ["N", 0.1742, 0.1739, 0.6205], ["N", 0.3386, 0.5037, 0.6194], ["N", 0.5078, 0.8356, 0.6204], ["N", 0.5009, 0.3356, 0.6208], ["N", 0.6719, 0.6741, 0.6253], ["N", 0.837, 0.004, 0.6189], ["N", 0.6645, 0.1686, 0.6223], ["N", 0.8322, 0.5017, 0.6221], ["N", 0.0029, 0.8331, 0.6206], ["N", 0.0049, 0.3419, 0.6178], ["Ga", 0.1679, 0.6675, 0.5765], ["Ga", 0.3325, 0.9997, 0.5761], ["Ga", 0.1689, 0.1685, 0.5762], ["Ga", 0.3344, 0.5007, 0.576], ["Ga", 0.5014, 0.8335, 0.5765], ["Ga", 0.5, 0.3334, 0.5769], ["Ga", 0.6678, 0.668, 0.5781], ["Ga", 0.8328, 0.9993, 0.5754], ["Ga", 0.6653, 0.1673, 0.5768], ["Ga", 0.8324, 0.5, 0.5773], ["Ga", 0.0002, 0.8318, 0.5765], ["Ga", 0.0014, 0.3352, 0.5748], ["N", 0.0, 0.5, 0.5621], ["N", 0.1667, 0.8333, 0.5621], ["N", 0.0, 0.0, 0.5621], ["N", 0.1667, 0.3333, 0.5621], ["N", 0.3333, 0.6667, 0.5621], ["N", 0.3333, 0.1667, 0.5621], ["N", 0.5, 0.5, 0.5621], ["N", 0.6667, 0.8333, 0.5621], ["N", 0.5, 0.0, 0.5621], ["N", 0.6667, 0.3333, 0.5621], ["N", 0.8333, 0.6667, 0.5621], ["N", 0.8333, 0.1667, 0.5621], ["Ga", 0.0, 0.5, 0.5178], ["Ga", 0.1667, 0.8333, 0.5178], ["Ga", 0.0, 0.0, 0.5178], ["Ga", 0.1667, 0.3333, 0.5178], ["Ga", 0.3333, 0.6667, 0.5178], ["Ga", 0.3333, 0.1667, 0.5178], ["Ga", 0.5, 0.5, 0.5178], ["Ga", 0.6667, 0.8333, 0.5178], ["Ga", 0.5, 0.0, 0.5178], ["Ga", 0.6667, 0.3333, 0.5178], ["Ga", 0.8333, 0.6667, 0.5178], ["Ga", 0.8333, 0.1667, 0.5178], ["N", 0.1667, 0.6667, 0.5033], ["N", 0.3333, 1.0, 0.5033], ["N", 0.1667, 0.1667, 0.5033], ["N", 0.3333, 0.5, 0.5033], ["N", 0.5, 0.8333, 0.5033], ["N", 0.5, 0.3333, 0.5033], ["N", 0.6667, 0.6667, 0.5033], ["N", 0.8333, 1.0, 0.5033], ["N", 0.6667, 0.1667, 0.5033], ["N", 0.8333, 0.5, 0.5033], ["N", 0.0, 0.8333, 0.5033], ["N", 1.0, 0.3333, 0.5033], ["Ga", 0.1667, 0.6667, 0.459], ["Ga", 0.3333, 1.0, 0.459], ["Ga", 0.1667, 0.1667, 0.459], ["Ga", 0.3333, 0.5, 0.459], ["Ga", 0.5, 0.8333, 0.459], ["Ga", 0.5, 0.3333, 0.459], ["Ga", 0.6667, 0.6667, 0.459], ["Ga", 0.8333, 1.0, 0.459], ["Ga", 0.6667, 0.1667, 0.459], ["Ga", 0.8333, 0.5, 0.459], ["Ga", 0.0, 0.8333, 0.459], ["Ga", 1.0, 0.3333, 0.459], ["N", 0.0, 0.5, 0.4445], ["N", 0.1667, 0.8333, 0.4445], ["N", 0.0, 0.0, 0.4445], ["N", 0.1667, 0.3333, 0.4445], ["N", 0.3333, 0.6667, 0.4445], ["N", 0.3333, 0.1667, 0.4445], ["N", 0.5, 0.5, 0.4445], ["N", 0.6667, 0.8333, 0.4445], ["N", 0.5, 0.0, 0.4445], ["N", 0.6667, 0.3333, 0.4445], ["N", 0.8333, 0.6667, 0.4445], ["N", 0.8333, 0.1667, 0.4445], ["Ga", 0.0, 0.5, 0.4001], ["Ga", 0.1667, 0.8333, 0.4001], ["Ga", 0.0, 0.0, 0.4001], ["Ga", 0.1667, 0.3333, 0.4001], ["Ga", 0.3333, 0.6667, 0.4001], ["Ga", 0.3333, 0.1667, 0.4001], ["Ga", 0.5, 0.5, 0.4001], ["Ga", 0.6667, 0.8333, 0.4001], ["Ga", 0.5, 0.0, 0.4001], ["Ga", 0.6667, 0.3333, 0.4001], ["Ga", 0.8333, 0.6667, 0.4001], ["Ga", 0.8333, 0.1667, 0.4001], ["N", 0.1667, 0.6667, 0.3856], ["N", 0.3333, 1.0, 0.3856], ["N", 0.1667, 0.1667, 0.3856], ["N", 0.3333, 0.5, 0.3856], ["N", 0.5, 0.8333, 0.3856], ["N", 0.5, 0.3333, 0.3856], ["N", 0.6667, 0.6667, 0.3856], ["N", 0.8333, 1.0, 0.3856], ["N", 0.6667, 0.1667, 0.3856], ["N", 0.8333, 0.5, 0.3856], ["N", 0.0, 0.8333, 0.3856], ["N", 1.0, 0.3333, 0.3856], ["H", 0.3333, 1.0, 0.3625], ["H", 0.1667, 0.1667, 0.3625], ["H", 0.3333, 0.5, 0.3625], ["H", 0.5, 0.8333, 0.3625], ["H", 0.6667, 0.6667, 0.3625], ["H", 0.6667, 0.1667, 0.3625], ["H", 0.8333, 0.5, 0.3625], ["H", 0.0, 0.8333, 0.3625], ["H", 1.0, 0.3333, 0.3625], ["Ga", 0.9856, 0.4857, 0.9941], ["Ga", 0.1611, 0.8269, 0.9978], ["Ga", 0.0035, 0.0003, 0.0024], ["Ga", 0.1652, 0.3374, 0.999], ["Ga", 0.3318, 0.6662, 0.9986], ["Ga", 0.3255, 0.1603, 0.0015], ["Ga", 0.4938, 0.5012, 0.0009], ["Ga", 0.6605, 0.8296, 0.0016], ["Ga", 0.4996, 0.9988, 0.0017], ["Ga", 0.664, 0.3349, 0.002], ["Ga", 0.8296, 0.6695, 0.9975], ["Ga", 0.8363, 0.1631, 0.0006], ["N", 0.1576, 0.6574, 0.011], ["N", 0.3289, 0.995, 0.0143], ["N", 0.1664, 0.1718, 0.0154], ["N", 0.3304, 0.5014, 0.0153], ["N", 0.4958, 0.8304, 0.0161], ["N", 0.4933, 0.3311, 0.0144], ["N", 0.663, 0.6634, 0.0145], ["N", 0.8307, 0.994, 0.015], ["N", 0.6693, 0.1685, 0.0141], ["N", 0.8312, 0.504, 0.0132], ["N", 0.9972, 0.8298, 0.0145], ["N", 0.9979, 0.3327, 0.0144], ["Ga", 0.1649, 0.6646, 0.0568], ["Ga", 0.3322, 0.9986, 0.0587], ["Ga", 0.1669, 0.1685, 0.0592], ["Ga", 0.3328, 0.5004, 0.0588], ["Ga", 0.4989, 0.832, 0.0593], ["Ga", 0.4989, 0.3333, 0.0589], ["Ga", 0.6669, 0.6661, 0.0587], ["Ga", 0.833, 0.9993, 0.0591], ["Ga", 0.6675, 0.1669, 0.0588], ["Ga", 0.8348, 0.5018, 0.0578], ["Ga", 0.9995, 0.832, 0.0585], ["Ga", 0.0004, 0.3345, 0.0582], ["N", 0.0, 0.5, 0.0733], ["N", 0.1667, 0.8333, 0.0733], ["N", 0.0, 0.0, 0.0733], ["N", 0.1667, 0.3333, 0.0733], ["N", 0.3333, 0.6667, 0.0733], ["N", 0.3333, 0.1667, 0.0733], ["N", 0.5, 0.5, 0.0733], ["N", 0.6667, 0.8333, 0.0733], ["N", 0.5, 0.0, 0.0733], ["N", 0.6667, 0.3333, 0.0733], ["N", 0.8333, 0.6667, 0.0733], ["N", 0.8333, 0.1667, 0.0733], ["Ga", 0.0, 0.5, 0.1176], ["Ga", 0.1667, 0.8333, 0.1176], ["Ga", 0.0, 0.0, 0.1176], ["Ga", 0.1667, 0.3333, 0.1176], ["Ga", 0.3333, 0.6667, 0.1176], ["Ga", 0.3333, 0.1667, 0.1176], ["Ga", 0.5, 0.5, 0.1176], ["Ga", 0.6667, 0.8333, 0.1176], ["Ga", 0.5, 0.0, 0.1176], ["Ga", 0.6667, 0.3333, 0.1176], ["Ga", 0.8333, 0.6667, 0.1176], ["Ga", 0.8333, 0.1667, 0.1176], ["N", 0.1667, 0.6667, 0.1321], ["N", 0.3333, 1.0, 0.1321], ["N", 0.1667, 0.1667, 0.1321], ["N", 0.3333, 0.5, 0.1321], ["N", 0.5, 0.8333, 0.1321], ["N", 0.5, 0.3333, 0.1321], ["N", 0.6667, 0.6667, 0.1321], ["N", 0.8333, 1.0, 0.1321], ["N", 0.6667, 0.1667, 0.1321], ["N", 0.8333, 0.5, 0.1321], ["N", 0.0, 0.8333, 0.1321], ["N", 1.0, 0.3333, 0.1321], ["Ga", 0.1667, 0.6667, 0.1765], ["Ga", 0.3333, 1.0, 0.1765], ["Ga", 0.1667, 0.1667, 0.1765], ["Ga", 0.3333, 0.5, 0.1765], ["Ga", 0.5, 0.8333, 0.1765], ["Ga", 0.5, 0.3333, 0.1765], ["Ga", 0.6667, 0.6667, 0.1765], ["Ga", 0.8333, 1.0, 0.1765], ["Ga", 0.6667, 0.1667, 0.1765], ["Ga", 0.8333, 0.5, 0.1765], ["Ga", 0.0, 0.8333, 0.1765], ["Ga", 1.0, 0.3333, 0.1765], ["N", 0.0, 0.5, 0.1909], ["N", 0.1667, 0.8333, 0.1909], ["N", 0.0, 0.0, 0.1909], ["N", 0.1667, 0.3333, 0.1909], ["N", 0.3333, 0.6667, 0.1909], ["N", 0.3333, 0.1667, 0.1909], ["N", 0.5, 0.5, 0.1909], ["N", 0.6667, 0.8333, 0.1909], ["N", 0.5, 0.0, 0.1909], ["N", 0.6667, 0.3333, 0.1909], ["N", 0.8333, 0.6667, 0.1909], ["N", 0.8333, 0.1667, 0.1909], ["Ga", 0.0, 0.5, 0.2353], ["Ga", 0.1667, 0.8333, 0.2353], ["Ga", 0.0, 0.0, 0.2353], ["Ga", 0.1667, 0.3333, 0.2353], ["Ga", 0.3333, 0.6667, 0.2353], ["Ga", 0.3333, 0.1667, 0.2353], ["Ga", 0.5, 0.5, 0.2353], ["Ga", 0.6667, 0.8333, 0.2353], ["Ga", 0.5, 0.0, 0.2353], ["Ga", 0.6667, 0.3333, 0.2353], ["Ga", 0.8333, 0.6667, 0.2353], ["Ga", 0.8333, 0.1667, 0.2353], ["N", 0.1667, 0.6667, 0.2498], ["N", 0.3333, 1.0, 0.2498], ["N", 0.1667, 0.1667, 0.2498], ["N", 0.3333, 0.5, 0.2498], ["N", 0.5, 0.8333, 0.2498], ["N", 0.5, 0.3333, 0.2498], ["N", 0.6667, 0.6667, 0.2498], ["N", 0.8333, 1.0, 0.2498], ["N", 0.6667, 0.1667, 0.2498], ["N", 0.8333, 0.5, 0.2498], ["N", 0.0, 0.8333, 0.2498], ["N", 1.0, 0.3333, 0.2498], ["H", 0.3333, 1.0, 0.2729], ["H", 0.1667, 0.1667, 0.2729], ["H", 0.3333, 0.5, 0.2729], ["H", 0.5, 0.8333, 0.2729], ["H", 0.6667, 0.6667, 0.2729], ["H", 0.6667, 0.1667, 0.2729], ["H", 0.8333, 0.5, 0.2729], ["H", 0.0, 0.8333, 0.2729], ["H", 1.0, 0.3333, 0.2729], ["Ti", 0.12, 0.5101, 0.834], ["Be", 0.9339, 0.5218, 0.926], ["O", 0.8821, 0.7682, 0.751], ["Be", 0.6994, 0.2616, 0.8946], ["O", 0.6929, 0.176, 0.8164], ["O", 0.8294, 0.312, 0.7174], ["O", 0.1447, 0.9547, 0.9115], ["O", 0.1488, 0.85, 0.9572], ["Be", 0.9177, 0.3442, 0.7489], ["O", 0.3773, 0.8247, 0.8087], ["Be", 0.4975, 0.4222, 0.828], ["Be", 0.3427, 0.5248, 0.9452], ["Be", 0.7845, 0.0278, 0.7763], ["O", 0.371, 0.6751, 0.9573], ["O", 0.7602, 0.5083, 0.7318], ["O", 0.6402, 0.8127, 0.9592], ["N", 0.9173, 0.4227, 0.954], ["O", 0.4409, 0.9346, 0.6734], ["O", 0.6087, 0.1597, 0.8678], ["N", 0.0715, 0.3734, 0.7347], ["Be", 0.7527, 0.5253, 0.8281], ["Be", 0.3253, 0.5052, 0.686], ["Be", 0.7594, 0.8286, 0.8164], ["Be", 0.2187, 0.2747, 0.8495], ["O", 0.4711, 0.4392, 0.7921], ["O", 0.5531, 0.9037, 0.9152], ["O", 0.611, 0.376, 0.8329], ["O", 0.1087, 0.651, 0.813], ["Be", 0.7815, 0.4685, 0.7687], ["Be", 0.8644, 0.7259, 0.7844], ["O", 0.1353, 0.1474, 0.8792], ["Be", 0.4314, 0.3058, 0.8759], ["Be", 0.7531, 0.3447, 0.9405], ["O", 0.6211, 0.6675, 0.7222], ["Ti", 0.7099, 0.053, 0.8416], ["O", 0.8373, 0.1925, 0.7708], ["Be", 0.1507, 0.3773, 0.9254], ["Be", 0.4789, 0.9715, 0.7391], ["Be", 0.3162, 0.3357, 0.7262], ["Be", 0.2888, 0.4714, 0.875], ["N", 0.6277, 0.6707, 0.8259], ["Ti", 0.4694, 0.2952, 0.7682], ["Ti", 0.6671, 0.3134, 0.7204], ["Ti", 0.9504, 0.0375, 0.8832], ["Ti", 0.004, 0.3579, 0.6949], ["O", 0.348, 0.1341, 0.8686], ["O", 0.1452, 0.3639, 0.8587], ["Be", 0.8978, 0.0621, 0.683], ["Be", 0.1787, 0.8152, 0.8106], ["Be", 0.2286, 0.9739, 0.7533], ["Be", 0.1798, 0.1564, 0.7886], ["Ti", 0.0944, 0.6458, 0.7645], ["Be", 0.4672, 0.3159, 0.6886], ["O", 0.632, 0.3378, 0.9602], ["O", 0.8638, 0.9596, 0.9191], ["O", 0.077, 0.6826, 0.7241], ["O", 0.8743, 0.674, 0.6806], ["Be", 0.1623, 0.9997, 0.9471], ["O", 0.7576, 0.9712, 0.81], ["O", 0.9801, 0.4527, 0.8629], ["Be", 0.5961, 0.2255, 0.8339], ["Be", 0.4208, 0.0369, 0.6958], ["O", 0.9084, 0.1058, 0.7175], ["O", 0.8771, 0.1477, 0.9604], ["O", 0.5165, 0.9732, 0.962], ["Ti", 0.5342, 0.6465, 0.8608], ["O", 0.9297, 0.476, 0.7661], ["O", 0.3295, 0.6266, 0.8512], ["O", 0.4532, 0.4601, 0.6773], ["O", 0.0067, 0.0194, 0.6722], ["O", 0.4339, 0.0886, 0.8227], ["O", 0.4931, 0.3207, 0.9071], ["Be", 0.4988, 0.8257, 0.9479], ["N", 0.3466, 0.1422, 0.6792], ["Be", 0.8026, 0.7113, 0.8705], ["O", 0.193, 0.3885, 0.9589], ["O", 0.3415, 0.4895, 0.723], ["O", 0.7104, 0.1933, 0.9249], ["O", 0.7979, 0.4214, 0.9034], ["O", 0.3172, 0.1535, 0.9582], ["Be", 0.0037, 0.3271, 0.8767], ["O", 0.8111, 0.6921, 0.9555], ["O", 0.7211, 0.9259, 0.7497], ["O", 0.6219, 0.3397, 0.679], ["Be", 0.2261, 0.5015, 0.7419], ["N", 0.4047, 0.4217, 0.8579], ["O", 0.0612, 0.171, 0.7735], ["O", 0.4684, 0.486, 0.9576], ["O", 0.1772, 0.2108, 0.7196], ["O", 0.5834, 0.104, 0.7147], ["O", 0.1466, 0.8076, 0.6768], ["Ti", 0.7317, 0.7634, 0.9314], ["O", 0.0036, 0.2902, 0.9111], ["Be", 0.0178, 0.6571, 0.6892], ["O", 0.2223, 0.1832, 0.8221], ["O", 0.2901, 0.128, 0.7693], ["Be", 0.3856, 0.7265, 0.783], ["Be", 0.5836, 0.7724, 0.7439], ["Be", 0.28, 0.0796, 0.8326], ["Be", 0.2125, 0.0647, 0.8881], ["Be", 0.4988, 0.8934, 0.8846], ["O", 0.1691, 0.8385, 0.7752], ["Ti", 0.7095, 0.0178, 0.7155], ["O", 0.724, 0.9336, 0.6789], ["N", 0.6703, 0.6875, 0.8919], ["Ti", 0.4692, 0.3237, 0.9453], ["O", 0.013, 0.6563, 0.9079], ["O", 0.3727, 0.6626, 0.6756], ["O", 0.8926, 0.1964, 0.6699], ["Be", 0.0022, 0.8757, 0.8336], ["Be", 0.5348, 0.6039, 0.7948], ["O", 0.2898, 0.4845, 0.9099], ["O", 0.1569, 0.918, 0.8313], ["O", 0.2542, 0.6297, 0.762], ["Ti", 0.1638, 0.0694, 0.6967], ["O", 0.7922, 0.5718, 0.7941], ["Be", 0.6046, 0.0408, 0.934], ["Be", 0.5005, 0.5181, 0.7154], ["Ti", 0.7943, 0.6764, 0.7194], ["O", 0.5106, 0.8474, 0.7225], ["O", 0.0709, 0.3876, 0.8047], ["O", 0.1209, 0.942, 0.725], ["O", 0.1737, 0.3905, 0.6736], ["O", 0.5375, 0.023, 0.7717], ["Be", 0.4344, 0.0542, 0.8616], ["Be", 0.1009, 0.8019, 0.9231], ["Be", 0.179, 0.8398, 0.7123], ["O", 0.5052, 0.6988, 0.7746], ["O", 0.3341, 0.9466, 0.7265], ["Be", 0.0474, 0.202, 0.7382], ["O", 0.0397, 0.025, 0.9613], ["Be", 0.4494, 0.9838, 0.8007], ["O", 0.0037, 0.5117, 0.6759], ["Be", 0.3868, 0.7926, 0.8439], ["Be", 0.4375, 0.8081, 0.6908], ["Be", 0.6748, 0.1752, 0.7801], ["O", 0.8739, 0.1363, 0.8633], ["Be", 0.9314, 0.0547, 0.9479], ["O", 0.9147, 0.8797, 0.8627], ["Be", 0.9103, 0.5463, 0.8792], ["Be", 0.9959, 0.2555, 0.7862], ["N", 0.4701, 0.3502, 0.7274], ["O", 0.3778, 0.8958, 0.8681], ["Be", 0.9006, 0.2714, 0.9387], ["N", 0.6395, 0.2961, 0.7651], ["O", 0.8445, 0.6099, 0.856], ["O", 0.5772, 0.8707, 0.8561], ["O", 0.9002, 0.8409, 0.8074]]}, "structure_after_r2scan": {"lattice_angstrom": [[9.567, 5.524, 0.0], [-9.567, 5.524, 0.0], [0.0, 0.0, 44.157]], "sites_fractional": [["Ga", 0.0053, 0.5053, 0.6335], ["Ga", 0.1721, 0.8354, 0.6362], ["Ga", 0.0047, 0.0025, 0.6309], ["Ga", 0.1696, 0.3405, 0.6335], ["Ga", 0.3402, 0.6688, 0.6345], ["Ga", 0.3362, 0.1638, 0.636], ["Ga", 0.5006, 0.5005, 0.6361], ["Ga", 0.6767, 0.8476, 0.638], ["Ga", 0.4979, 0.9953, 0.6346], ["Ga", 0.6641, 0.3348, 0.6378], ["Ga", 0.8417, 0.6705, 0.6391], ["Ga", 0.8406, 0.1746, 0.6313], ["N", 0.1741, 0.6712, 0.6206], ["N", 0.3345, 0.9995, 0.6198], ["N", 0.1734, 0.1732, 0.6207], ["N", 0.3396, 0.5037, 0.6195], ["N", 0.5086, 0.8354, 0.6206], ["N", 0.5011, 0.3346, 0.6211], ["N", 0.6729, 0.6732, 0.6254], ["N", 0.8376, 0.0043, 0.619], ["N", 0.6662, 0.1685, 0.6225], ["N", 0.8323, 0.5007, 0.6224], ["N", 0.0033, 0.8328, 0.6208], ["N", 0.0057, 0.3421, 0.6181], ["Ga", 0.1682, 0.6678, 0.5766], ["Ga", 0.3328, 0.9996, 0.5763], ["Ga", 0.1688, 0.1686, 0.5764], ["Ga", 0.3345, 0.5007, 0.5761], ["Ga", 0.5016, 0.8335, 0.5766], ["Ga", 0.4999, 0.3333, 0.577], ["Ga", 0.668, 0.6681, 0.5784], ["Ga", 0.8328, 0.9995, 0.5756], ["Ga", 0.6656, 0.1673, 0.5771], ["Ga", 0.8323, 0.4999, 0.5775], ["Ga", 0.0003, 0.8318, 0.5767], ["Ga", 0.0014, 0.3351, 0.5751], ["N", 0.0, 0.5, 0.5621], ["N", 0.1667, 0.8333, 0.5621], ["N", 0.0, 0.0, 0.5621], ["N", 0.1667, 0.3333, 0.5621], ["N", 0.3333, 0.6667, 0.5621], ["N", 0.3333, 0.1667, 0.5621], ["N", 0.5, 0.5, 0.5621], ["N", 0.6667, 0.8333, 0.5621], ["N", 0.5, 0.0, 0.5621], ["N", 0.6667, 0.3333, 0.5621], ["N", 0.8333, 0.6667, 0.5621], ["N", 0.8333, 0.1667, 0.5621], ["Ga", 0.0, 0.5, 0.5178], ["Ga", 0.1667, 0.8333, 0.5178], ["Ga", 0.0, 0.0, 0.5178], ["Ga", 0.1667, 0.3333, 0.5178], ["Ga", 0.3333, 0.6667, 0.5178], ["Ga", 0.3333, 0.1667, 0.5178], ["Ga", 0.5, 0.5, 0.5178], ["Ga", 0.6667, 0.8333, 0.5178], ["Ga", 0.5, 0.0, 0.5178], ["Ga", 0.6667, 0.3333, 0.5178], ["Ga", 0.8333, 0.6667, 0.5178], ["Ga", 0.8333, 0.1667, 0.5178], ["N", 0.1667, 0.6667, 0.5033], ["N", 0.3333, 1.0, 0.5033], ["N", 0.1667, 0.1667, 0.5033], ["N", 0.3333, 0.5, 0.5033], ["N", 0.5, 0.8333, 0.5033], ["N", 0.5, 0.3333, 0.5033], ["N", 0.6667, 0.6667, 0.5033], ["N", 0.8333, 1.0, 0.5033], ["N", 0.6667, 0.1667, 0.5033], ["N", 0.8333, 0.5, 0.5033], ["N", 0.0, 0.8333, 0.5033], ["N", 1.0, 0.3333, 0.5033], ["Ga", 0.1667, 0.6667, 0.459], ["Ga", 0.3333, 1.0, 0.459], ["Ga", 0.1667, 0.1667, 0.459], ["Ga", 0.3333, 0.5, 0.459], ["Ga", 0.5, 0.8333, 0.459], ["Ga", 0.5, 0.3333, 0.459], ["Ga", 0.6667, 0.6667, 0.459], ["Ga", 0.8333, 1.0, 0.459], ["Ga", 0.6667, 0.1667, 0.459], ["Ga", 0.8333, 0.5, 0.459], ["Ga", 0.0, 0.8333, 0.459], ["Ga", 1.0, 0.3333, 0.459], ["N", 0.0, 0.5, 0.4445], ["N", 0.1667, 0.8333, 0.4445], ["N", 0.0, 0.0, 0.4445], ["N", 0.1667, 0.3333, 0.4445], ["N", 0.3333, 0.6667, 0.4445], ["N", 0.3333, 0.1667, 0.4445], ["N", 0.5, 0.5, 0.4445], ["N", 0.6667, 0.8333, 0.4445], ["N", 0.5, 0.0, 0.4445], ["N", 0.6667, 0.3333, 0.4445], ["N", 0.8333, 0.6667, 0.4445], ["N", 0.8333, 0.1667, 0.4445], ["Ga", 0.0, 0.5, 0.4001], ["Ga", 0.1667, 0.8333, 0.4001], ["Ga", 0.0, 0.0, 0.4001], ["Ga", 0.1667, 0.3333, 0.4001], ["Ga", 0.3333, 0.6667, 0.4001], ["Ga", 0.3333, 0.1667, 0.4001], ["Ga", 0.5, 0.5, 0.4001], ["Ga", 0.6667, 0.8333, 0.4001], ["Ga", 0.5, 0.0, 0.4001], ["Ga", 0.6667, 0.3333, 0.4001], ["Ga", 0.8333, 0.6667, 0.4001], ["Ga", 0.8333, 0.1667, 0.4001], ["N", 0.1667, 0.6667, 0.3856], ["N", 0.3333, 1.0, 0.3856], ["N", 0.1667, 0.1667, 0.3856], ["N", 0.3333, 0.5, 0.3856], ["N", 0.5, 0.8333, 0.3856], ["N", 0.5, 0.3333, 0.3856], ["N", 0.6667, 0.6667, 0.3856], ["N", 0.8333, 1.0, 0.3856], ["N", 0.6667, 0.1667, 0.3856], ["N", 0.8333, 0.5, 0.3856], ["N", 0.0, 0.8333, 0.3856], ["N", 1.0, 0.3333, 0.3856], ["H", 0.3333, 1.0, 0.3625], ["H", 0.1667, 0.1667, 0.3625], ["H", 0.3333, 0.5, 0.3625], ["H", 0.5, 0.8333, 0.3625], ["H", 0.6667, 0.6667, 0.3625], ["H", 0.6667, 0.1667, 0.3625], ["H", 0.8333, 0.5, 0.3625], ["H", 0.0, 0.8333, 0.3625], ["H", 1.0, 0.3333, 0.3625], ["Ga", 0.9837, 0.4843, 0.9948], ["Ga", 0.1604, 0.8256, 0.9982], ["Ga", 0.0027, 0.999, 0.0024], ["Ga", 0.1646, 0.3357, 0.9995], ["Ga", 0.3307, 0.6637, 0.9992], ["Ga", 0.3252, 0.1591, 0.0015], ["Ga", 0.493, 0.4985, 0.0011], ["Ga", 0.6592, 0.8276, 0.002], ["Ga", 0.4977, 0.996, 0.0022], ["Ga", 0.6636, 0.3339, 0.0023], ["Ga", 0.8289, 0.6687, 0.998], ["Ga", 0.8352, 0.1617, 0.0009], ["N", 0.1572, 0.6563, 0.0113], ["N", 0.3279, 0.9939, 0.0145], ["N", 0.1658, 0.17, 0.0154], ["N", 0.33, 0.4993, 0.0155], ["N", 0.4951, 0.8282, 0.0165], ["N", 0.4927, 0.3294, 0.0148], ["N", 0.6619, 0.6617, 0.0146], ["N", 0.83, 0.9925, 0.015], ["N", 0.6681, 0.1669, 0.0141], ["N", 0.8302, 0.5031, 0.0136], ["N", 0.9966, 0.8289, 0.0147], ["N", 0.9974, 0.3312, 0.0147], ["Ga", 0.1648, 0.6645, 0.0569], ["Ga", 0.332, 0.9986, 0.0587], ["Ga", 0.1669, 0.1684, 0.0592], ["Ga", 0.3327, 0.5002, 0.0589], ["Ga", 0.4989, 0.8318, 0.0595], ["Ga", 0.4986, 0.333, 0.059], ["Ga", 0.6667, 0.6658, 0.0587], ["Ga", 0.8329, 0.9991, 0.0591], ["Ga", 0.6674, 0.1667, 0.0588], ["Ga", 0.8347, 0.5018, 0.058], ["Ga", 0.9995, 0.832, 0.0586], ["Ga", 0.0005, 0.3343, 0.0583], ["N", 0.0, 0.5, 0.0733], ["N", 0.1667, 0.8333, 0.0733], ["N", 0.0, 0.0, 0.0733], ["N", 0.1667, 0.3333, 0.0733], ["N", 0.3333, 0.6667, 0.0733], ["N", 0.3333, 0.1667, 0.0733], ["N", 0.5, 0.5, 0.0733], ["N", 0.6667, 0.8333, 0.0733], ["N", 0.5, 0.0, 0.0733], ["N", 0.6667, 0.3333, 0.0733], ["N", 0.8333, 0.6667, 0.0733], ["N", 0.8333, 0.1667, 0.0733], ["Ga", 0.0, 0.5, 0.1176], ["Ga", 0.1667, 0.8333, 0.1176], ["Ga", 0.0, 0.0, 0.1176], ["Ga", 0.1667, 0.3333, 0.1176], ["Ga", 0.3333, 0.6667, 0.1176], ["Ga", 0.3333, 0.1667, 0.1176], ["Ga", 0.5, 0.5, 0.1176], ["Ga", 0.6667, 0.8333, 0.1176], ["Ga", 0.5, 0.0, 0.1176], ["Ga", 0.6667, 0.3333, 0.1176], ["Ga", 0.8333, 0.6667, 0.1176], ["Ga", 0.8333, 0.1667, 0.1176], ["N", 0.1667, 0.6667, 0.1321], ["N", 0.3333, 1.0, 0.1321], ["N", 0.1667, 0.1667, 0.1321], ["N", 0.3333, 0.5, 0.1321], ["N", 0.5, 0.8333, 0.1321], ["N", 0.5, 0.3333, 0.1321], ["N", 0.6667, 0.6667, 0.1321], ["N", 0.8333, 1.0, 0.1321], ["N", 0.6667, 0.1667, 0.1321], ["N", 0.8333, 0.5, 0.1321], ["N", 0.0, 0.8333, 0.1321], ["N", 1.0, 0.3333, 0.1321], ["Ga", 0.1667, 0.6667, 0.1765], ["Ga", 0.3333, 1.0, 0.1765], ["Ga", 0.1667, 0.1667, 0.1765], ["Ga", 0.3333, 0.5, 0.1765], ["Ga", 0.5, 0.8333, 0.1765], ["Ga", 0.5, 0.3333, 0.1765], ["Ga", 0.6667, 0.6667, 0.1765], ["Ga", 0.8333, 1.0, 0.1765], ["Ga", 0.6667, 0.1667, 0.1765], ["Ga", 0.8333, 0.5, 0.1765], ["Ga", 0.0, 0.8333, 0.1765], ["Ga", 1.0, 0.3333, 0.1765], ["N", 0.0, 0.5, 0.1909], ["N", 0.1667, 0.8333, 0.1909], ["N", 0.0, 0.0, 0.1909], ["N", 0.1667, 0.3333, 0.1909], ["N", 0.3333, 0.6667, 0.1909], ["N", 0.3333, 0.1667, 0.1909], ["N", 0.5, 0.5, 0.1909], ["N", 0.6667, 0.8333, 0.1909], ["N", 0.5, 0.0, 0.1909], ["N", 0.6667, 0.3333, 0.1909], ["N", 0.8333, 0.6667, 0.1909], ["N", 0.8333, 0.1667, 0.1909], ["Ga", 0.0, 0.5, 0.2353], ["Ga", 0.1667, 0.8333, 0.2353], ["Ga", 0.0, 0.0, 0.2353], ["Ga", 0.1667, 0.3333, 0.2353], ["Ga", 0.3333, 0.6667, 0.2353], ["Ga", 0.3333, 0.1667, 0.2353], ["Ga", 0.5, 0.5, 0.2353], ["Ga", 0.6667, 0.8333, 0.2353], ["Ga", 0.5, 0.0, 0.2353], ["Ga", 0.6667, 0.3333, 0.2353], ["Ga", 0.8333, 0.6667, 0.2353], ["Ga", 0.8333, 0.1667, 0.2353], ["N", 0.1667, 0.6667, 0.2498], ["N", 0.3333, 1.0, 0.2498], ["N", 0.1667, 0.1667, 0.2498], ["N", 0.3333, 0.5, 0.2498], ["N", 0.5, 0.8333, 0.2498], ["N", 0.5, 0.3333, 0.2498], ["N", 0.6667, 0.6667, 0.2498], ["N", 0.8333, 1.0, 0.2498], ["N", 0.6667, 0.1667, 0.2498], ["N", 0.8333, 0.5, 0.2498], ["N", 0.0, 0.8333, 0.2498], ["N", 1.0, 0.3333, 0.2498], ["H", 0.3333, 1.0, 0.2729], ["H", 0.1667, 0.1667, 0.2729], ["H", 0.3333, 0.5, 0.2729], ["H", 0.5, 0.8333, 0.2729], ["H", 0.6667, 0.6667, 0.2729], ["H", 0.6667, 0.1667, 0.2729], ["H", 0.8333, 0.5, 0.2729], ["H", 0.0, 0.8333, 0.2729], ["H", 1.0, 0.3333, 0.2729], ["Ti", 0.1118, 0.5004, 0.8348], ["Be", 0.926, 0.5149, 0.9266], ["O", 0.883, 0.7616, 0.7517], ["Be", 0.6824, 0.2533, 0.8954], ["O", 0.69, 0.1752, 0.8159], ["O", 0.8416, 0.3313, 0.7167], ["O", 0.1394, 0.9475, 0.9117], ["O", 0.1463, 0.8462, 0.9576], ["Be", 0.9188, 0.3452, 0.749], ["O", 0.3834, 0.8154, 0.8096], ["Be", 0.4859, 0.4074, 0.8284], ["Be", 0.3426, 0.5204, 0.9458], ["Be", 0.7803, 0.0226, 0.7775], ["O", 0.3688, 0.6679, 0.9583], ["O", 0.7559, 0.5035, 0.7326], ["O", 0.6386, 0.8096, 0.9597], ["N", 0.9131, 0.4178, 0.955], ["O", 0.4466, 0.9396, 0.6742], ["O", 0.6027, 0.1528, 0.8674], ["N", 0.0718, 0.3702, 0.7348], ["Be", 0.7444, 0.5149, 0.8287], ["Be", 0.3288, 0.5061, 0.686], ["Be", 0.7582, 0.8291, 0.8177], ["Be", 0.2173, 0.2713, 0.85], ["O", 0.467, 0.4327, 0.7928], ["O", 0.5406, 0.8913, 0.916], ["O", 0.6018, 0.3657, 0.8332], ["O", 0.1071, 0.6486, 0.8137], ["Be", 0.7786, 0.4652, 0.7688], ["Be", 0.8576, 0.7186, 0.7851], ["O", 0.1306, 0.1412, 0.8795], ["Be", 0.4294, 0.2984, 0.8761], ["Be", 0.7464, 0.3321, 0.9406], ["O", 0.622, 0.6634, 0.7226], ["Ti", 0.7126, 0.0574, 0.8427], ["O", 0.8335, 0.187, 0.7702], ["Be", 0.1565, 0.374, 0.9252], ["Be", 0.4841, 0.9722, 0.7389], ["Be", 0.3141, 0.3342, 0.7259], ["Be", 0.2863, 0.4682, 0.8752], ["N", 0.626, 0.6702, 0.8272], ["Ti", 0.4685, 0.2936, 0.768], ["Ti", 0.6695, 0.3063, 0.7205], ["Ti", 0.9448, 0.0322, 0.8832], ["Ti", 0.0079, 0.3613, 0.695], ["O", 0.343, 0.1257, 0.869], ["O", 0.1428, 0.3605, 0.8592], ["Be", 0.8956, 0.0599, 0.6833], ["Be", 0.1629, 0.8098, 0.8112], ["Be", 0.2297, 0.9745, 0.7546], ["Be", 0.1779, 0.1541, 0.7892], ["Ti", 0.095, 0.643, 0.7656], ["Be", 0.4665, 0.3117, 0.689], ["O", 0.6321, 0.3402, 0.9609], ["O", 0.8602, 0.9587, 0.9193], ["O", 0.0813, 0.6829, 0.7245], ["O", 0.8781, 0.6717, 0.6809], ["Be", 0.1586, 0.9942, 0.9471], ["O", 0.7616, 0.9733, 0.8111], ["O", 0.9753, 0.4466, 0.8636], ["Be", 0.5898, 0.2166, 0.8335], ["Be", 0.3892, 0.0207, 0.6927], ["O", 0.9058, 0.096, 0.7184], ["O", 0.8806, 0.15, 0.9608], ["O", 0.5065, 0.9623, 0.9628], ["Ti", 0.5296, 0.637, 0.8619], ["O", 0.9296, 0.476, 0.7667], ["O", 0.3273, 0.6213, 0.853], ["O", 0.4553, 0.4585, 0.6775], ["O", 0.0035, 0.015, 0.6727], ["O", 0.4264, 0.0771, 0.823], ["O", 0.4976, 0.3158, 0.9066], ["Be", 0.4927, 0.818, 0.9485], ["N", 0.34, 0.1373, 0.6793], ["Be", 0.795, 0.7032, 0.8701], ["O", 0.1909, 0.3834, 0.9591], ["O", 0.3422, 0.4887, 0.723], ["O", 0.6808, 0.181, 0.9253], ["O", 0.7928, 0.4129, 0.9041], ["O", 0.317, 0.1517, 0.9582], ["Be", 0.9983, 0.3183, 0.8771], ["O", 0.81, 0.6921, 0.956], ["O", 0.7185, 0.9138, 0.752], ["O", 0.617, 0.3288, 0.6794], ["Be", 0.227, 0.4995, 0.7421], ["N", 0.3995, 0.4137, 0.8584], ["O", 0.0591, 0.1677, 0.7739], ["O", 0.4653, 0.4793, 0.9582], ["O", 0.1756, 0.2081, 0.72], ["O", 0.6127, 0.1033, 0.7185], ["O", 0.1523, 0.8153, 0.6775], ["Ti", 0.7302, 0.7616, 0.9318], ["O", 0.0083, 0.292, 0.912], ["Be", 0.0227, 0.6593, 0.6895], ["O", 0.2206, 0.1793, 0.8226], ["O", 0.2896, 0.1267, 0.77], ["Be", 0.3862, 0.7186, 0.7838], ["Be", 0.5806, 0.7623, 0.7448], ["Be", 0.2759, 0.0736, 0.8331], ["Be", 0.2065, 0.0565, 0.888], ["Be", 0.5016, 0.8897, 0.8843], ["O", 0.1732, 0.8388, 0.776], ["Ti", 0.7094, 0.0019, 0.7171], ["O", 0.725, 0.9286, 0.6787], ["N", 0.665, 0.6797, 0.8928], ["Ti", 0.4696, 0.3202, 0.9449], ["O", 0.006, 0.6496, 0.9086], ["O", 0.3753, 0.6639, 0.6757], ["O", 0.8979, 0.197, 0.6707], ["Be", 0.9948, 0.8726, 0.8341], ["Be", 0.5341, 0.5977, 0.7961], ["O", 0.2945, 0.4808, 0.9102], ["O", 0.1486, 0.9124, 0.8326], ["O", 0.2521, 0.623, 0.7633], ["Ti", 0.1579, 0.0648, 0.6975], ["O", 0.7845, 0.5644, 0.7948], ["Be", 0.5866, 0.0298, 0.934], ["Be", 0.5012, 0.515, 0.7155], ["Ti", 0.7954, 0.6719, 0.7199], ["O", 0.5075, 0.8392, 0.7233], ["O", 0.0564, 0.3768, 0.8057], ["O", 0.1216, 0.9409, 0.7264], ["O", 0.178, 0.3914, 0.6739], ["O", 0.5316, 0.0157, 0.7723], ["Be", 0.4298, 0.045, 0.8613], ["Be", 0.0957, 0.795, 0.9236], ["Be", 0.179, 0.8392, 0.7137], ["O", 0.5022, 0.6872, 0.7749], ["O", 0.3399, 0.9521, 0.7258], ["Be", 0.0452, 0.1976, 0.7386], ["O", 0.0376, 0.0221, 0.9612], ["Be", 0.444, 0.9723, 0.8012], ["O", 0.0144, 0.519, 0.6756], ["Be", 0.3663, 0.7773, 0.8441], ["Be", 0.4395, 0.8085, 0.6913], ["Be", 0.6694, 0.168, 0.7801], ["O", 0.8781, 0.1424, 0.8647], ["Be", 0.9307, 0.054, 0.9479], ["O", 0.9057, 0.8727, 0.8627], ["Be", 0.9021, 0.5377, 0.88], ["Be", 0.9875, 0.2462, 0.7868], ["N", 0.4677, 0.3474, 0.7274], ["O", 0.3775, 0.8869, 0.8678], ["Be", 0.9272, 0.2853, 0.9419], ["N", 0.6368, 0.2912, 0.765], ["O", 0.8356, 0.5993, 0.8566], ["O", 0.5999, 0.8837, 0.859], ["O", 0.8955, 0.8354, 0.8075]]}, "definitions": "The barrier for holes is the channel's valence edge less the insulator's, and that for electrons is the insulator's conduction edge less the channel's. By our own rule, the glass's valence edge passes over one filled level for every 20 anions, which in oxides usually puts it 0.2 to 0.7 eV under the highest, and with nitrogen can put it further. Its conduction edge passes over up to as many empty levels that are spread over fewer than ten atoms.", "run_times": ["r²SCAN and HSE06 on the channel's crystal (4 atoms): 11 s on 16 vCPUs (Intel Xeon).", "melt, quench and vibrations of the glass with PET-MAD, 6 runs (139 atoms): 2,732 to 3,923 s each on 4 vCPUs (AMD EPYC, Intel Xeon).", "r²SCAN relaxation of the glass in the DFT code, 6 runs (139 atoms): 199 to 431 s each on 16 vCPUs (AMD EPYC, Intel Xeon).", "levels of the glass in the DFT code, once with HSE06 and twice with dielectric-dependent PBE0, 6 runs (139 atoms): 222 to 507 s each on 16 vCPUs (AMD EPYC, Intel Xeon).", "melt and quench of the insulator on the channel with PET-MAD, 10 runs (316 atoms): 957 to 1,997 s each on 16 vCPUs (AMD EPYC, Intel Xeon).", "r²SCAN relaxation of the stack in the DFT code, 10 runs (406 atoms): 292 to 930 s each on 16 vCPUs (AMD EPYC, Intel Xeon)."]}